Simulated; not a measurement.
{"formula": "YSc2In", "space_group": "Immm", "property": "electric field gradients and quadrupole couplings", "method": {"name": "r²SCAN", "program": "dft", "known_error": "In our tests on 74 crystals, 83 quadrupole couplings of various elements lay typically 10% from the measured ones, and within 25% four times in five, though small ones can be far off."}, "notes": ["The gradients are for atoms at rest. Vzz is the tensor's principal value of largest size. A coupling is the size of eQVzz/h, for the isotope's tabulated quadrupole moment Q (Stone, IAEA, INDC(NDS)-0833, 2021).", "Spin–orbit coupling is left out, which can move the gradients at and beside In. In our tests it moved some heavy elements' by next to nothing, and Bi's in Bi₂Se₃ by over half."], "caution": "Some of these results are doubtful; see the notes after them.", "values": {"sites": {"Y": {"Vzz_1e21_V_per_m2": -3.63, "asymmetry": 0.78}, "Sc": {"Vzz_1e21_V_per_m2": 2.13, "asymmetry": 0.41, "isotope": "45Sc", "quadrupole_coupling_size_MHz": 11.3, "highest_NQR_line_MHz": 2.39}, "In": {"Vzz_1e21_V_per_m2": -2.82, "asymmetry": 0.6, "Vzz_axis": "along b", "isotope": "115In", "quadrupole_coupling_size_MHz": 52.6, "highest_NQR_line_MHz": 8.5}}}, "structure": {"cell": {"a": 3.665, "b": 5.185, "c": 10.908}, "sites": [["Y", "2a", 0, 0, 0], ["Sc", "4j", 0.5, 0, 0.2754], ["In", "2c", 0.5, 0.5, 0]], "relaxed_in": "r²SCAN", "starting_structure": "a calculated one from the Alexandria database"}, "ground_state": {"method": "r²SCAN", "program": "dft", "energy_above_hull_meV_per_atom": 81, "magnetic_order": "none"}, "notes_on_the_results": {"notes": ["By Löwdin's projections, In's p orbital along the axis of Vzz holds 0.98 electrons, and the two across it 0.90 each on average. These counts move charge from anions to cations, so they compare only between sites with like neighbours, and to about 0.03 electron. In our tests an imbalance of under 0.2 electron followed the gradient poorly.", "At Y and Sc, a coarser mesh of k-points may change the gradient by up to a quarter, or by 0.04 × 10²¹ V/m² where it is small."]}, "run_times": {"this_property": ["r²SCAN single point with electric field gradients, 2 runs (4 atoms): 15 s (3,888 k-points) and 36 s (10,240 k-points) on 16 vCPUs (Intel Xeon).", "r²SCAN single point (4 atoms, 1,944 k-points): 32 s on 4 vCPUs (Intel Xeon).", "Together these used 16 vCPU-minutes."]}}